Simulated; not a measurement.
{"formula": "SrBi2O6", "space_group": "P-31m", "property": "relaxed structure and ground state", "method": {"name": "BLYP", "program": "dft", "in_general": "The crystal is relaxed with density functional theory in a plane-wave PAW code, using BLYP, a GGA functional, with spin. DFT starts from a learned potential's guess (PET-MAD or PET-OMat) where that lies near the starting structure, and from the starting structure too where the guess goes far. A few collinear magnetic orders are tried wherever a moment survives, and the relaxation keeps the starting symmetry unless such an order lowers it. All this is at 0 K, for perfectly ordered crystals, without zero-point energy, spin–orbit coupling, a Hubbard U or long-range dispersion forces."}, "values": {"volume_Å3_per_atom": 17.26, "density_g_per_cm3": 6.43, "formation_energy_eV_per_atom": -1.365, "band_gap_eV": 0.93, "least_direct_gap_eV": 1.21, "magnetic_order": "none"}, "structure": {"cell": {"a": 5.718, "c": 5.486}, "sites": [["Sr", "1a", 0, 0, 0], ["Bi", "2d", "1/3", "2/3", 0.5], ["O", "6k", 0.3698, 0, 0.2825]], "relaxed_in": "BLYP", "starting_structure": "a measured one from the Crystallography Open Database", "before_relaxation": {"space_group": "P-31m", "cell": {"a": 5.541, "c": 5.34}, "sites": [["Sr", "1a", 0, 0, 0], ["Bi", "2d", "1/3", "2/3", 0.5], ["O", "6k", 0.3722, 0, 0.2764]]}}, "measured": ["Measured at an unlisted temperature: a = 5.541 Å and c = 5.340 Å (Kumada et al., Journal of Asian Ceramic Societies 2, 150, 2014; COD 1544910). The relaxed volume is 9.4% larger. In the measured cell, the relaxed fractional coordinates put every atom within 0.04 Å of its measured place."], "notes_on_the_results": {"notes": ["Relaxed SrBi₂O₆: space group P-31m, 9 atoms in the primitive cell, 17.26 Å³ per atom, 6.43 g/cm³", "Neighbours: Sr has 6 O at 2.62 Å [SrO₆ octahedron]. Bi has 6 O at 2.17 Å [BiO₆ octahedron, angles 81 to 95°]. O has 2 Bi at 2.17 Å (99° apart) and 1 Sr at 2.62 Å. The shortest Bi–Bi distance is 3.30 Å.", "Formation energy: −1.365 eV per atom, from fcc Sr (space group Fm-3m), rhombohedral Bi (space group R-3m) and O₂ molecules.", "Magnetism: no moments survive from a start with parallel spins.", "Band gap (BLYP): 0.93 eV, indirect, from a point near k = (0.34, 0.33, 0.25) to Γ. The least direct gap is 1.21 eV, at Γ. Here k is in the reciprocal axes of the conventional cell."]}, "run_times": {"this_calculation": ["BLYP single point, 2 runs (9 atoms): 5 s (80 k-points, spin-polarised) and 5 s (7×7×7 k-mesh) on 4 vCPUs (AMD EPYC).", "BLYP relaxation, 2 runs (9 atoms): 5 s (150 k-points, 2 steps) and 6 s (80 k-points, 7 steps) on 4 vCPUs (AMD EPYC).", "BLYP single point with band energies, 3 runs (9 atoms, 150 k-points): from 4 s (bands at 15 k-points) to 8 s (bands at 117 k-points) on 4 vCPUs (AMD EPYC), summing to 18 s.", "Together these used 2.6 vCPU-minutes."]}}